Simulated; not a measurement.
{"formula": "Rb2MnFeH6", "space_group": "P-3m1", "property": "band gap", "method": {"name": "HSE06, without phonons or spin–orbit coupling", "program": "dft", "known_error": "In our tests on 44 magnetic insulators of 3d metals, HSE06 missed the measured gap, mostly an edge of absorption, by 0.7 eV on average, and was usually too wide."}, "notes": ["The least direct gap is taken within one spin.", "HSE06 can open a false gap in a magnetic chalcogenide, pnictide or intermetallic compound of V, Cr, Fe, Co or Ni that is really a metal, or make a real gap far too wide: in one of our tests three times the measured one.", "Excitations within a partly filled d shell can absorb light far below this gap.", "The remaining notes are on the crystal's structure and ground state.", "r²SCAN can choose the wrong magnetic order, or give one to a crystal that really has none."], "caution": "The crystal's structure or ground state is in some doubt; see the notes after the results.", "structure": {"cell": {"a": 5.996, "c": 4.776}, "sites": [["Rb", "2d", "1/3", "2/3", 0.2756], ["Mn", "1a", 0, 0, 0], ["Fe", "1b", 0, 0, 0.5], ["H", "6i", 0.1277, 0.8723, 0.7006]], "relaxed_in": "r²SCAN", "starting_structure": "a guess, made by putting other elements into another crystal's structure, and relaxing or resizing it with learned potentials"}, "values": {"band_gap_eV": 2.97, "gap_type": "indirect", "valence_top_at": "A", "conduction_bottom_at": "Γ", "least_direct_gap_eV": 3.09, "least_direct_gap_at": "Γ"}, "ground_state": {"method": "r²SCAN", "program": "dft", "energy_above_hull_meV_per_atom": 0, "band_gap_eV": 1.41, "magnetic_order": "ferromagnetic", "kind_of_order_is_decided_in_this_method": false}, "notes_on_the_results": {"notes": ["Both edges belong to the minority spin.", "The remaining notes are on the crystal's structure and ground state.", "The magnetic order is undecided, since the lowest states are too close to rank with confidence."]}, "run_times": {"this_property": ["HSE06 single point with band energies (10 atoms, 60 k-points, bands at 4 k-points, spin-polarised): 26 s on 16 vCPUs (AMD EPYC)."]}}